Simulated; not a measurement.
{"formula": "HfTi2Ni2Pd2As4", "space_group": "Pm", "property": "Seebeck coefficient against doping and temperature", "of": {"carriers": "electrons"}, "method": {"name": "Boltzmann equation at a constant relaxation time, on HSE06's bands with spin–orbit coupling, as our own script fitted them to its levels and r²SCAN's", "program": "The DFT code and BoltzTraP2 26.3.1", "known_error": "In our tests on five undoped semimetals at 300 K, it had the wrong sign in two, and missed the measured coefficients by 8 to 79 μV/K, while it gave another, Fe₂VAl, a false gap of about 1 eV. In later tests with the DFT code on ScAs and WSi₂, whose bands overlap by over 1 eV, it had the right signs, and missed their small coefficients by up to 7 μV/K. Our only test on a doped crystal whose bands overlap by over 0.1 eV in r²SCAN was Cu₃SbSe₄, which is really a semiconductor, and there it missed measured coefficients by up to 370 μV/K."}, "notes": ["BoltzTraP2 interpolated the bands from 641 k-points that symmetry leaves distinct, and misses further points near the edges by about 4 meV.", "Each mass is that of one parabolic band with as many electrons and the same conductivity or Seebeck coefficient. Those are of the electrons alone, and count the undoped crystal's own among them.", "The values without an axis are for grains of all orientations side by side. In so low a symmetry the axes are the conductivity's principal ones, which are found anew at each doping and temperature.", "While one sign of carrier conducts, the coefficient depends on how the relaxation time changes with energy, and not on its length. The second set of values has scattering in proportion to the density of states, which in doped crystals missed measurements by more, nearly always falling short, and sometimes had the wrong sign. Among undoped semimetals it had the measured sign in CoSi, NbP, NbAs, TaAs and ScAs, but on r²SCAN's bands not in Fe₂VAl.", "Doping only moves the Fermi level in the static crystal's bands, which is crude at 10²¹ per cm³. Phonon drag and polarons are left out, and whether the crystal can be so doped or so heated isn't calculated."], "caution": "Some of these results are doubtful; see the notes after them.", "values": {"net_doping_per_cm3": [1e+18, 1e+19, 1e+20, 1e+21], "seebeck_coefficient_microvolt_per_K": {"300 K": [-14, -15, -21, -35], "600 K": [-10, -11, -23, -56], "900 K": [-2, -3, -11, -55]}, "seebeck_coefficient_with_scattering_by_density_of_states_microvolt_per_K": {"300 K": [-3, -3, 5, 6], "600 K": [1, 1, 4, 20], "900 K": [12, 12, 13, 25]}, "seebeck_coefficient_by_axis_microvolt_per_K": {"best conducting": {"300 K": [-12, -13, -15, -29], "600 K": [10, 9, -2, -42], "900 K": [32, 31, 23, -30]}, "second": {"300 K": [-15, -17, -36, -42], "600 K": [-38, -39, -53, -69], "900 K": [-47, -47, -55, -77]}, "third": {"300 K": [-20, -19, -15, -33], "600 K": [-23, -23, -29, -62], "900 K": [-34, -34, -40, -76]}}, "conductivity_over_relaxation_time_1e18_per_ohm_m_s": {"300 K": [14, 14, 15, 29], "600 K": [17, 17, 17, 27], "900 K": [21, 21, 21, 26]}, "conductivity_over_relaxation_time_by_axis_1e18_per_ohm_m_s": {"best conducting": {"300 K": [23, 23, 24, 38], "600 K": [27, 27, 27, 36], "900 K": [33, 33, 33, 36]}, "second": {"300 K": [12, 12, 13, 36], "600 K": [15, 15, 16, 32], "900 K": [19, 19, 19, 29]}, "third": {"300 K": [7.6, 7.6, 8.0, 13], "600 K": [8.3, 8.3, 8.6, 13], "900 K": [9.6, 9.6, 9.8, 13]}}, "undoped_seebeck_coefficient_microvolt_per_K": {"300 K": -14, "600 K": -10, "900 K": -2}, "undoped_seebeck_coefficient_with_scattering_by_density_of_states_microvolt_per_K": {"300 K": -4, "600 K": 1, "900 K": 12}, "undoped_seebeck_coefficient_by_axis_microvolt_per_K": {"best conducting": {"300 K": -12, "600 K": 11, "900 K": 32}, "second": {"300 K": -14, "600 K": -38, "900 K": -47}, "third": {"300 K": -20, "600 K": -23, "900 K": -34}}, "undoped_conductivity_over_relaxation_time_1e18_per_ohm_m_s": {"300 K": 14, "600 K": 17, "900 K": 21}, "undoped_conductivity_over_relaxation_time_by_axis_1e18_per_ohm_m_s": {"best conducting": {"300 K": 23, "600 K": 27, "900 K": 33}, "second": {"300 K": 12, "600 K": 15, "900 K": 19}, "third": {"300 K": 7.6, "600 K": 8.3, "900 K": 9.6}}, "undoped_carriers_of_each_sign_per_cm3": {"300 K": 1.2e+20, "600 K": 2e+20, "900 K": 3.3e+20}, "fermi_level_above_the_conduction_band_bottom_eV": {"300 K": [0.1, 0.1, 0.12, 0.27], "600 K": [0.09, 0.1, 0.11, 0.24], "900 K": [0.08, 0.08, 0.1, 0.21]}, "conductivity_mass_in_electron_masses": {"300 K": [0.45, 0.46, 0.5, 0.98], "600 K": [0.65, 0.65, 0.68, 1.1], "900 K": [0.95, 0.96, 0.99, 1.4]}, "seebeck_mass_in_electron_masses": {"300 K": [0.83, 0.83, 0.86, 1.2], "600 K": [0.99, 0.99, 1.0, 1.2], "900 K": [1.2, 1.2, 1.2, 1.3]}, "highest_power_factor_over_relaxation_time_1e10_W_per_m_K2_s": {"300 K": 3.6, "600 K": 8.5, "900 K": 7.9}, "doping_at_that_power_factor_per_cm3": {"300 K": 9e+20, "600 K": 1e+21, "900 K": 1e+21}, "seebeck_coefficient_at_that_power_factor_microvolt_per_K": {"300 K": -36, "600 K": -56, "900 K": -55}, "overlap_of_these_bands_eV": 0.22}, "structure": {"cell": {"a": 6.364, "b": 3.791, "c": 7.304, "beta": 90.6}, "sites": [["Hf", "1a", 0, 0, 0], ["Ti", "1b", 0.0756, 0.5, 0.6126], ["Ti", "1b", 0.5637, 0.5, 0.4907], ["Ni", "1a", 0.9202, 0, 0.3645], ["Ni", "1b", 0.1605, 0.5, 0.2549], ["Pd", "1a", 0.3819, 0, 0.7416], ["Pd", "1b", 0.6832, 0.5, 0.8767], ["As", "1a", 0.2957, 0, 0.4035], ["As", "1a", 0.794, 0, 0.6621], ["As", "1b", 0.2872, 0.5, 0.9471], ["As", "1b", 0.776, 0.5, 0.2073]], "relaxed_in": "r²SCAN", "starting_structure": "a calculated one from the Open Quantum Materials Database"}, "ground_state": {"method": "r²SCAN", "program": "dft", "energy_above_hull_meV_per_atom": 7, "magnetic_order": "none"}, "notes_on_the_results": {"notes": ["The bands are r²SCAN's, corrected by a fit to HSE06's own levels at 57 k-points. Near the edges the fit misses a point that is left out of it by about 19 meV, on average.", "The bands have an overlap of 0.22 eV, against an overlap of 0.15 eV in r²SCAN with spin–orbit coupling. A narrow gap or an overlap can change much with the method, and these results with it.", "Within 0.3 eV of their bottom, the conduction bands have minima at a point near k = (0.15, 0, −0.46) (2 valleys). Here k is in the reciprocal axes of the conventional cell. Valleys with a barrier of under 15 meV between them count as one.", "If the real crystal has a gap, even HSE06 may leave it too narrow or closed, since the structure was relaxed without one, which can move the bonds that set it.", "The undoped crystal's own electrons and holes change the coefficient by 10 μV/K or more up to 10²⁰ per cm³ at 300 K, up to 10²¹ at 600 K and up to 10²¹ at 900 K, and the second set's often at heavier doping and lower temperature too. Those values hang on the overlap, and on giving electrons and holes the same relaxation time.", "The undoped values hang on the overlap, and the coefficient above all on the assumption that electrons and holes have the same relaxation time. At 600 and 900 K the two sets disagree even in its sign, so the bands alone don't settle it.", "The highest power factor is sought among the dopings of 10¹⁷ to 10²¹ per cm³ that give the coefficient the carriers' own sign, and leave the Fermi level within 0.5 eV of the overlap. At 600 and 900 K it is still rising at one of those limits. At 300, 600 and 900 K its coefficient is under 100 μV/K in size, so the carriers' own conduction of heat would leave a poor thermoelectric.", "The remaining notes are on the crystal's structure and ground state.", "The ground state's bands, in r²SCAN, touch or overlap only slightly, and that functional can close a real gap."]}, "run_times": {"this_property": ["r²SCAN+SOC single point with band energies, 14 runs (11 atoms, 288 k-points): from 48 s (bands at 64 k-points) to 3.3 min (bands at 70 k-points) on 16 vCPUs, summing to 27 min.", "Gaussian-process model of a hybrid's correction to the bands, 4 runs: 4 to 10 s each on 4 vCPUs (Intel Xeon), summing to 24 s.", "HSE06+SOC single point with band energies, 7 runs (11 atoms, 45 k-points, bands at 6 k-points, light settings): 1.8 to 6.5 min each on 32 vCPUs, summing to 24 min.", "BoltzTraP2, band interpolation and Boltzmann transport (11 atoms, 20 bands, 641 irreducible k-points): 39 s on 4 vCPUs (Intel Xeon).", "BoltzTraP2, band interpolation and search for valleys (11 atoms, 20 bands, 641 irreducible k-points): 25 s on 4 vCPUs (Intel Xeon).", "Together these used 20 vCPU-hours."]}}